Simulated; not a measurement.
{"material": "amorphous Al₇₃Sc₂₇ oxide", "family": "amorphous high-κ oxides", "design": {"base": "Al", "second": "Sc", "second_percent": 27, "third": null, "third_percent": 0, "fourth": null, "fourth_percent": 0, "nitrogen": 0}, "nominal_atomic_percent": {"Al": 29.2, "O": 60.0, "Sc": 10.8}, "method": "One cell of this glass, which learned potentials quenched from the melt and DFT then relaxed. One cell's values scatter about the glass's. Springs kept the hot anions from pairing. So fast a quench leaves more disorder than a real glass has, and the composition may really crystallise or unmix. VASP then calculated the cells in r²SCAN+rVV10 at one k-point, without spin. A cell counts as relaxed if no force is over 0.15 eV/Å. A learned potential proposes how the ions follow a strain or a field, and directions in which it slides are pinned. That can leave one cell's modulus a fifth too high. The moduli are Voigt's averages, an upper bound. Neighbours are counted within 1.32 times the cation's usual distance to its three nearest anions, and their means are over the cations. The mean bond length averages each kind of bond's median. The formation energy is from the elements' crystals and molecules, whose runs had their own cutoff and k-meshes, with no correction. The electrons' responses are plain r²SCAN's. The spectrum is of independent electrons on a finer mesh, with the empty bands raised by HSE06's shift. Tauc's line is fitted where α is 30,000 to 200,000 per cm, and no gap is given where it ends well below the cells' lowest transitions. The index is at 633 nm, from ε∞ in a finite field, with that spectrum's dispersion.", "check_against_measurements": {"summary": "Against measurements on dense films and bulk glasses of oxides and oxynitrides, this method's mean error, and its root-mean-square error in a change, were: density 1% low and 5% (45 cases); Young's modulus 18% low and 21% (29 cases); index 1% high and 3% (34 cases); dielectric constant κ 3% low and 37% (76 cases); Tauc gap 13% low and 23% (31 cases, and 1 with no value). Over amorphous materials of all sorts, they were 1% high and 2% for 50 bond lengths, and 1% high and 13% for 53 coordination numbers. No formation energy or thermal conductivity was compared.", "properties": {"density": {"bar": "met", "least_change_taken_as_resolved": "12%"}, "Young's modulus": {"bar": "missed, with an error in a change of 21% (23% among films), against a bar of 11% and 64% for predicting no change", "least_change_taken_as_resolved": "26%"}, "refractive index": {"bar": "missed, with an error in a change of 4.1% among films, against a bar of 3.5% and 19% for predicting no change", "least_change_taken_as_resolved": "7%"}, "dielectric constant κ": {"bar": "missed, with an error in a change of 37% (45% among films), against a bar of 15% and 90% for predicting no change", "least_change_taken_as_resolved": "57%"}, "Tauc gap": {"bar": "missed, with an error in a change of 23%, against a bar of 9% and 39% for predicting no change", "least_change_taken_as_resolved": "26%"}, "mean bond length": {"bar": "missed, with an error in a change of 2.7% among films, against a bar of 2% and 22% for predicting no change", "least_change_taken_as_resolved": "4%"}, "mean coordination number": {"bar": "missed, with an error in a change of 13% (15% among films), against a bar of 10% and 69% for predicting no change", "least_change_taken_as_resolved": "17%"}}}, "atoms_in_the_cell": {"Al": 29, "O": 60, "Sc": 11}, "density_g_per_cm3": 3.341, "youngs_modulus_gpa": 146.884, "mean_coordination": 4.9, "mean_bond_length_angstrom": 1.908, "formation_energy_ev_per_atom": -3.378, "bulk_modulus_gpa": 123.781, "shear_modulus_gpa": 56.397, "failures": [], "structure_from_the_learned_potential": {"cubic_cell_side_angstrom": 10.348, "positions_angstrom": {"Al": [[8.347, 7.533, 1.459], [6.025, 9.576, 7.228], [8.376, 3.296, 6.043], [0.138, 0.64, 5.414], [2.232, 8.515, 4.633], [5.368, 0.858, 9.314], [2.095, 0.554, 9.906], [8.183, 7.66, 4.195], [4.817, 5.637, 9.549], [2.133, 2.936, 2.47], [6.199, 6.799, 6.826], [6.298, 1.542, 4.802], [1.321, 3.309, 5.956], [2.252, 5.016, 0.149], [5.266, 9.225, 4.525], [3.096, 1.038, 4.461], [4.519, 1.141, 1.698], [1.239, 8.698, 7.473], [9.551, 0.012, 0.144], [8.41, 1.102, 7.872], [7.495, 5.042, 3.958], [3.258, 2.947, 8.312], [3.704, 8.575, 9.261], [1.966, 5.456, 3.895], [0.285, 9.668, 2.478], [5.067, 6.596, 4.614], [8.828, 8.723, 6.821], [9.304, 2.093, 3.346], [5.137, 8.512, 1.83]], "O": [[2.747, 6.805, 4.75], [9.657, 0.997, 9.09], [7.219, 8.251, 7.314], [4.791, 2.241, 8.427], [8.758, 6.134, 0.444], [9.167, 8.646, 0.207], [5.966, 4.632, 0.271], [0.61, 4.409, 10.293], [8.592, 3.459, 0.09], [9.334, 7.641, 5.535], [0.881, 10.314, 0.821], [7.541, 1.335, 3.577], [8.26, 6.352, 2.955], [5.99, 0.101, 5.715], [9.125, 8.679, 2.704], [8.239, 3.685, 2.834], [5.212, 10.115, 2.685], [6.209, 0.917, 0.569], [6.197, 5.815, 8.335], [9.978, 8.631, 8.111], [1.29, 5.764, 2.318], [9.061, 0.137, 6.476], [1.404, 6.951, 7.25], [9.067, 5.868, 8.179], [0.446, 3.913, 7.344], [1.71, 1.633, 5.432], [0.387, 3.005, 2.588], [6.88, 6.546, 5.1], [6.992, 8.914, 4.019], [9.624, 2.341, 5.199], [3.076, 4.074, 3.645], [1.164, 9.388, 5.84], [6.69, 3.11, 5.489], [4.673, 7.682, 3.288], [3.991, 7.008, 8.58], [8.799, 0.956, 1.462], [10.293, 0.525, 3.672], [3.728, 0.788, 0.144], [0.963, 4.805, 5.101], [8.398, 2.853, 7.726], [4.77, 5.61, 6.128], [5.081, 8.059, 5.967], [6.746, 8.259, 1.301], [3.785, 5.948, 0.797], [6.89, 0.46, 8.259], [2.897, 1.366, 2.729], [1.548, 6.833, 10.218], [4.562, 1.9, 4.738], [5.364, 2.629, 2.183], [1.588, 8.624, 2.992], [1.837, 2.034, 8.936], [5.608, 5.026, 3.668], [2.191, 9.432, 8.785], [3.014, 3.649, 6.612], [2.897, 3.588, 1.065], [4.842, 9.633, 8.524], [3.5, 9.716, 4.717], [3.842, 8.546, 0.674], [3.289, 4.639, 8.976], [8.636, 4.85, 5.363]], "Sc": [[10.052, 5.798, 6.438], [10.254, 3.038, 9.033], [2.382, 7.37, 1.535], [7.39, 10.054, 2.365], [7.226, 2.553, 1.283], [4.665, 4.419, 1.898], [10.048, 7.082, 9.455], [4.656, 3.794, 5.201], [7.703, 4.972, 9.404], [9.766, 4.622, 1.603], [3.028, 5.83, 7.193]]}}, "structure_relaxed_by_dft": {"cubic_cell_side_angstrom": 10.36, "positions_angstrom": {"Al": [[8.353, 7.526, 1.453], [6.035, 9.593, 7.229], [8.384, 3.293, 6.051], [0.133, 0.646, 5.424], [2.216, 8.532, 4.646], [5.38, 0.844, 9.342], [2.103, 0.559, 9.932], [8.202, 7.67, 4.189], [4.81, 5.681, 9.55], [2.141, 2.949, 2.469], [6.223, 6.818, 6.822], [6.304, 1.543, 4.79], [1.355, 3.317, 5.984], [2.251, 5.044, 0.146], [5.264, 9.235, 4.523], [3.101, 1.04, 4.462], [4.531, 1.129, 1.701], [1.23, 8.711, 7.497], [9.572, 10.353, 0.131], [8.422, 1.108, 7.892], [7.522, 5.039, 3.967], [3.274, 2.971, 8.353], [3.699, 8.601, 9.274], [1.964, 5.475, 3.912], [0.269, 9.678, 2.48], [5.123, 6.597, 4.601], [8.847, 8.737, 6.824], [9.326, 2.084, 3.35], [5.136, 8.497, 1.83]], "O": [[2.697, 6.826, 4.797], [9.672, 1.003, 9.108], [7.236, 8.269, 7.31], [4.805, 2.254, 8.492], [8.761, 6.128, 0.443], [9.188, 8.64, 0.225], [5.959, 4.712, 0.265], [0.602, 4.452, 10.299], [8.593, 3.462, 0.104], [9.347, 7.649, 5.538], [0.89, 10.316, 0.823], [7.521, 1.342, 3.53], [8.286, 6.347, 2.952], [5.998, 0.104, 5.708], [9.127, 8.672, 2.714], [8.269, 3.683, 2.849], [5.215, 10.107, 2.69], [6.236, 0.872, 0.587], [6.191, 5.848, 8.331], [9.979, 8.631, 8.129], [1.279, 5.778, 2.331], [9.081, 0.14, 6.498], [1.388, 6.953, 7.29], [9.069, 5.852, 8.189], [0.455, 3.908, 7.356], [1.711, 1.646, 5.43], [0.391, 2.991, 2.569], [6.913, 6.549, 5.102], [6.987, 8.907, 4.012], [9.608, 2.327, 5.195], [3.083, 4.094, 3.647], [1.159, 9.407, 5.86], [6.704, 3.107, 5.484], [4.665, 7.666, 3.286], [3.973, 7.034, 8.581], [8.83, 0.926, 1.469], [10.292, 0.511, 3.683], [3.745, 0.764, 0.152], [0.971, 4.789, 5.111], [8.41, 2.859, 7.738], [4.78, 5.624, 6.11], [5.106, 8.065, 5.957], [6.743, 8.231, 1.3], [3.772, 5.976, 0.794], [6.903, 0.455, 8.276], [2.914, 1.38, 2.729], [1.537, 6.859, 10.244], [4.57, 1.913, 4.715], [5.365, 2.64, 2.135], [1.571, 8.639, 3.005], [1.85, 2.055, 8.985], [5.644, 5.023, 3.663], [2.184, 9.455, 8.805], [3.037, 3.657, 6.637], [2.891, 3.622, 1.066], [4.847, 9.645, 8.525], [3.499, 9.725, 4.708], [3.847, 8.546, 0.67], [3.29, 4.671, 8.986], [8.654, 4.848, 5.374]], "Sc": [[10.068, 5.799, 6.447], [10.267, 3.058, 9.055], [2.364, 7.402, 1.54], [7.398, 10.037, 2.352], [7.26, 2.516, 1.313], [4.672, 4.444, 1.88], [10.053, 7.069, 9.465], [4.666, 3.807, 5.194], [7.69, 4.973, 9.418], [9.78, 4.634, 1.616], [3.036, 5.864, 7.18]]}}, "run_times": ["melt and quench on the learned potential PET-MAD-S 1.6 (with VASP's single points, to correct its pressure), 6 runs (100 atoms): 3,797 to 9,263 s each on 4 vCPUs (AMD EPYC, Intel Xeon).", "r²SCAN+rVV10 relaxation in VASP, 6 runs (100 atoms): 424 to 1,537 s each on 16 vCPUs (AMD EPYC, Intel Xeon).", "r²SCAN response to a field in VASP, 4 runs (100 atoms): 538 to 1,634 s each on 16 vCPUs (AMD EPYC, Intel Xeon).", "r²SCAN+rVV10 force constants in VASP, 4 runs (100 atoms): 438 to 1,056 s each on 16 vCPUs (AMD EPYC, Intel Xeon).", "r²SCAN+rVV10 elastic constants in VASP, 6 runs (100 atoms): 729 to 2,245 s each on 16 vCPUs (AMD EPYC, Intel Xeon).", "HSE06 levels in VASP, 4 runs (100 atoms): 131 to 293 s each on 16 vCPUs (AMD EPYC).", "r²SCAN optical spectrum in VASP, 4 runs (100 atoms): 476 to 1,257 s each on 16 vCPUs (AMD EPYC)."]}